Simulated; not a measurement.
{"formula": "Ni3SnSe2S2", "space_group": "C2", "property": "relaxed structure and formation energy", "method": {"name": "r²SCAN", "program": "dft", "known_error": "On magnetic metals in our tests, it missed measured formation enthalpies by 0.08 eV per atom and volumes by 2% on average. Its competing phases and elements may have used any of our builds. Put on one zero, their energies agreed within 0.13 meV per atom in nine of ten, but about one magnetic run in fifty ended in another state."}, "notes": ["A learned potential took the relaxation's first steps, and DFT finished it. No distortion of lower symmetry was looked for, except any that an order of spins or orbitals brings, so the crystal may be unstable against one.", "The values with spin–orbit coupling rest on a further run, with no atom moved and the spins started along c. All the others leave it out.", "The hull is built from a list of measured and predicted phases of these elements, in the same method. Most of those were relaxed by a learned potential and then loosely by DFT, which in a few left the potential's cell as it was.", "In our tests the cohesive energies of 22 transition metals missed by 0.4 eV per atom on average, and a compound carries its elements' errors in proportion.", "The states at the Fermi level are averaged over about 0.1 eV.", "A label such as Ni1 counts that element's sites, in the structure's order.", "Our list of phases has no other structure of this formula, so none was compared.", "Without a U, r²SCAN can turn an insulating sulfide or selenide with moments into a metal, as r²SCAN did GaV₄S₈ in our tests, though most such metals had no gap in HSE06 either.", "r²SCAN can give a metal moments that are too large, or that the real one lacks, and can choose the wrong order."], "caution": "Some of these results are doubtful; see the notes after them.", "values": {"formation_energy_eV_per_atom": -0.335, "energy_above_hull_meV_per_atom": 109, "cohesive_energy_eV_per_atom": 3.86, "band_gap_eV": 0.0, "states_at_fermi_level_per_eV_per_atom": 0.35, "unenhanced_sommerfeld_coefficient_mJ_per_K2_per_mol_of_atoms": 0.82, "density_g_per_cm3": 5.46, "volume_Å3_per_atom": 19.66, "magnetic_order": "antiferromagnetic", "kind_of_order_is_decided_in_this_method": true, "net_moment_μB_per_formula_unit": 0.0, "formation_energy_with_spin_orbit_eV_per_atom": -0.333, "band_gap_with_spin_orbit_eV": 0.0, "states_at_fermi_level_with_spin_orbit_per_eV_per_atom": 0.35, "dimensions_of_bonding": 3, "is_polar": true, "nearest_neighbours_Å": {"Ni–S": 2.2, "Ni–Se": 2.35, "Sn–S": 2.49}, "neighbours": {"Ni1": "2 S at 2.20 Å and 2 Se at 2.40 Å [NiS₂Se₂, with angles of 100, 102, 106 and 139°]", "Ni2": "2 S at 2.20 and 2.25 Å and 2 Se at 2.35 and 2.38 Å [NiS₂Se₂ tetrahedron, angles 99 to 126°]", "Sn": "2 S at 2.49 Å and 2 Se at 2.61 Å [SnS₂Se₂ tetrahedron, angles 103 to 112°]", "Se": "3 Ni (1 at 2.35, 1 at 2.38 and 1 at 2.40 Å) and 1 Sn at 2.61 Å", "S": "3 Ni (2 at 2.20 and 1 at 2.25 Å) and 1 Sn at 2.49 Å"}, "shortest_distances_of_other_pairs_Å": {"Ni–Ni": 3.33, "Ni–Sn": 3.57}, "lowest_mixture_of_other_formulas": [{"formula": "NiS", "space_group": "P6_3/mmc", "share_of_atoms": 0.375, "formation_energy_eV_per_atom": -0.486}, {"formula": "SnSe", "space_group": "Pnma", "share_of_atoms": 0.25, "formation_energy_eV_per_atom": -0.455, "structure_is_from": "the Materials Project"}, {"formula": "Ni3Se4", "space_group": "Fd-3m", "share_of_atoms": 0.219, "formation_energy_eV_per_atom": -0.368, "structure_is_from": "the Materials Project"}, {"formula": "Ni3S2", "space_group": "R32", "share_of_atoms": 0.156, "formation_energy_eV_per_atom": -0.432, "structure_is_from": "the Materials Project"}], "energy_above_that_mixture_meV_per_atom": 109}, "structure": {"cell": {"a": 12.119, "b": 5.326, "c": 5.614, "beta": 119.75}, "sites": [["Ni", "2a", 0, 0, 0], ["Ni", "4c", 0.2335, 0.4208, 0.2124], ["Sn", "2b", 0, 0.4384, 0.5], ["Se", "4c", 0.1361, 0.7161, 0.3598], ["S", "4c", 0.1357, 0.1453, 0.881]], "relaxed_in": "r²SCAN", "before_relaxation": {"source": "a calculated one from the Open Quantum Materials Database", "space_group": "C2", "cell": {"a": 12.058, "b": 5.411, "c": 5.421, "beta": 116.43}, "sites": [["Ni", "2a", 0, 0, 0], ["Ni", "4c", 0.2498, 0.4734, 0.2235], ["Sn", "2b", 0, 0.4609, 0.5], ["Se", "4c", 0.1408, 0.7566, 0.3621], ["S", "4c", 0.1379, 0.1989, 0.9163]]}}, "notes_on_the_results": {"notes": ["Through its 2 Se and 2 S, each Ni shares corners with 8 Ni (Ni–S/Se–Ni 99 to 127°) and 4 Sn. Through its 2 Se and 2 S, Sn shares corners with 12 Ni.", "The formation energy is relative to ferromagnetic fcc Ni, grey Sn, trigonal Se and orthorhombic S₈.", "In its magnetic order, a distortion strains the crystal by up to 0.6% and shifts atoms by up to 0.01 Å, which is averaged out in the structure that is given."]}, "run_times": {"relaxation_and_ground_state": ["The learned potential PET-OMat, first guess at the structure, which DFT may not use (8 atoms): 10 s on 4 vCPUs (AMD EPYC).", "r²SCAN single point, 2 runs (8 atoms): 19 s (288 k-points, light settings) and 24 s (60 k-points, spin-polarised) on 4 vCPUs (AMD EPYC).", "r²SCAN single point, 14 runs (spin-polarised): from 13 s (8 atoms, 288 k-points, light settings) to 2.4 min (16 atoms, 300 k-points) on 16 vCPUs (AMD EPYC), summing to 7.8 min.", "r²SCAN relaxation, 3 runs (spin-polarised): from 49 s (8 atoms, 245 k-points, 13 steps) to 2.5 min (16 atoms, 144 k-points, 11 steps) on 16 vCPUs (AMD EPYC), summing to 4.2 min.", "r²SCAN single point with band energies (16 atoms, 300 k-points, bands at 384 k-points, spin-polarised): 3.4 min on 16 vCPUs (AMD EPYC).", "r²SCAN single point with density of states (16 atoms, 64 k-points, 512-point k-mesh for the density of states, spin-polarised): 82 s on 16 vCPUs (AMD EPYC).", "r²SCAN+SOC single point with density of states (16 atoms, 64 k-points, 512-point k-mesh for the density of states): 3.5 min on 16 vCPUs (AMD EPYC).", "Together these used 5.5 vCPU-hours."]}}